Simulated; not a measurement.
{"series": "The Σ99 (7 7 10)[1-10] symmetric tilt boundary in bcc crystals", "what_changes": "the crystal", "about": "These values are gathered from the members' own records, and the series may have further members that aren't given here. A pair of members is compared in the methods that have both. The methods disagree on it if two put it in opposite orders, each by more than any stated margin, and it's otherwise too close to tell if one is within that margin. Signs are counted likewise. A percentage is null where the mean size is within the margin. Agreement between methods doesn't show that they're right.", "quantities": [{"quantity": "the boundary's energy, in J/m²", "methods_and_checks": ["DFT at 0 K in the DFT code, on the lowest form that a search with potentials found, but for any that was set aside. r²SCAN relaxed it, and PBEsol and RPBE are single points, scaled to their own bulk volumes. The parted faces keep the boundary's repeat, with no larger reconstruction, and may keep part of the boundary. This sort missed its lab check, of clean boundaries in metals. The median of three of our higher-energy boundaries stood for a polycrystal. The energies were measured hot, and ours are at 0 K. Works of separation are unchecked."], "members": [{"member": "Mo", "r²SCAN": 1.952, "PBEsol": 1.892, "RPBE": 1.736}, {"member": "Ta", "note": "The grains are distorted even in their middles (an atom's neighbours lie up to 0.16 Å from their places), so the two boundaries interact. ", "r²SCAN": 1.294, "PBEsol": 1.317, "RPBE": 1.202}, {"member": "W", "r²SCAN": 2.557, "PBEsol": 2.434, "RPBE": 2.269}], "agreement": {"margin": 0.02, "all methods": {"on_each_member's_sign": {"agree": 3, "disagree": 0}, "on_each_pair's_order": {"agree": 3, "disagree": 0}}, "PBEsol against r²SCAN": {"on_each_member's_sign": {"agree": 3, "disagree": 0}, "on_each_pair's_order": {"agree": 3, "disagree": 0}, "mean_difference": -0.0533, "mean_absolute_difference_as_percent_of_the_mean_size": 3.5, "mean_absolute_difference_in_changes_between_members_as_percent_of_their_mean_size": 11.6}, "RPBE against r²SCAN": {"on_each_member's_sign": {"agree": 3, "disagree": 0}, "on_each_pair's_order": {"agree": 3, "disagree": 0}, "mean_difference": -0.199, "mean_absolute_difference_as_percent_of_the_mean_size": 10.3, "mean_absolute_difference_in_changes_between_members_as_percent_of_their_mean_size": 15.5}}}, {"quantity": "the work of separation, in J/m²", "methods_and_checks": ["DFT at 0 K in the DFT code, on the lowest form that a search with potentials found, but for any that was set aside. r²SCAN relaxed it, and PBEsol and RPBE are single points, scaled to their own bulk volumes. The parted faces keep the boundary's repeat, with no larger reconstruction, and may keep part of the boundary. This sort missed its lab check, of clean boundaries in metals. The median of three of our higher-energy boundaries stood for a polycrystal. The energies were measured hot, and ours are at 0 K. Works of separation are unchecked."], "members": [{"member": "Mo", "r²SCAN": 4.55, "PBEsol": 4.86, "RPBE": 3.93}, {"member": "Ta", "note": "The grains are distorted even in their middles (an atom's neighbours lie up to 0.16 Å from their places), so the two boundaries interact. ", "r²SCAN": 4.62, "PBEsol": 4.7, "RPBE": 3.96}, {"member": "W", "r²SCAN": 5.21, "PBEsol": 5.43, "RPBE": 4.53}], "agreement": {"margin": 0.04, "all methods": {"on_each_member's_sign": {"agree": 3, "disagree": 0}, "on_each_pair's_order": {"agree": 2, "disagree": 1}}, "PBEsol against r²SCAN": {"on_each_member's_sign": {"agree": 3, "disagree": 0}, "on_each_pair's_order": {"agree": 2, "disagree": 1}, "mean_difference": 0.203, "mean_absolute_difference_as_percent_of_the_mean_size": 4.2, "mean_absolute_difference_in_changes_between_members_as_percent_of_their_mean_size": 34.8}, "RPBE against r²SCAN": {"on_each_member's_sign": {"agree": 3, "disagree": 0}, "on_each_pair's_order": {"agree": 2, "disagree": 0, "too_close_to_tell": 1}, "mean_difference": -0.653, "mean_absolute_difference_as_percent_of_the_mean_size": 13.6, "mean_absolute_difference_in_changes_between_members_as_percent_of_their_mean_size": 9.1}}}, {"quantity": "the excess volume, in Å³/Å²", "methods_and_checks": ["DFT at 0 K in the DFT code, on the lowest form that a search with potentials found, but for any that was set aside. r²SCAN relaxed it, and PBEsol and RPBE are single points, scaled to their own bulk volumes. The parted faces keep the boundary's repeat, with no larger reconstruction, and may keep part of the boundary. This sort missed its lab check, of clean boundaries in metals. The median of three of our higher-energy boundaries stood for a polycrystal. The energies were measured hot, and ours are at 0 K. Works of separation are unchecked."], "members": [{"member": "Mo", "r²SCAN": 0.2}, {"member": "Ta", "note": "The grains are distorted even in their middles (an atom's neighbours lie up to 0.16 Å from their places), so the two boundaries interact. ", "r²SCAN": 0.09}, {"member": "W", "r²SCAN": 0.24}]}]}